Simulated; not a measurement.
{"formula": "Rb2KUCl6", "space_group": "C2/m", "property": "magnetic ordering temperature, exchange couplings and magnons", "method": {"name": "r²SCAN+U (U = 1 eV on uranium) fit to collinear orders' energies, with a classical Monte Carlo", "program": "The DFT code and UppASD 6.0.2", "known_error": "Our tests had too few crystals with such spins to give its error."}, "notes": ["These values belong to the calculated collinear order, which may well not be the real one, and another order would have others.", "The couplings are from the energies of collinear orders, with the relaxed crystal held. 14 runs were made, in cells of up to 40 atoms. The k-meshes have 9 to 18 points.", "The remaining notes are on the crystal's structure and ground state.", "The ground state's moments on uranium are the spins alone, without the orbital moments that spin–orbit coupling brings. The real moments on uranium, and their order, may be quite different, or they may vanish.", "In our tests on UO₂, CeO₂ and CeF₃, the gap in r²SCAN+U was about 1 to 3 eV too narrow (against the measured gaps in Chen and Kaltsoyannis, J. Phys. Chem. C 126, 11426, 2022; Lukens et al., Chemical Science, 2023; and Itoh et al., Journal of Luminescence, 2009).", "With spin–orbit coupling a gap in r²SCAN+U is usually too narrow, so it needn't be nearer the real one than the gap without.", "r²SCAN+U can choose the wrong magnetic order, or give one to a crystal that really has none."], "caution": "The crystal's structure or ground state is in some doubt; see the notes after the results.", "values": {"curie_temperature_K": null}, "structure": {"cell": {"a": 13.481, "b": 7.873, "c": 8.018, "beta": 124.2}, "sites": [["Rb", "4i", 0.2468, 0, 0.7249], ["K", "2a", 0, 0, 0], ["U", "2d", 0, 0.5, 0.5], ["Cl", "4i", 0.2688, 0, 0.1546], ["Cl", "8j", 0.0676, 0.2557, 0.3344]], "relaxed_in": "r²SCAN+U (U = 1 eV on uranium)", "starting_structure": "a calculated one from the Alexandria database"}, "ground_state": {"method": "r²SCAN+U", "program": "dft", "energy_above_hull_meV_per_atom": 30, "magnetic_order": "ferromagnetic", "kind_of_order_is_decided_in_this_method": false}, "notes_on_the_results": {"notes": ["Because of the f moments of U, none of the figures below is given as a value.", "They are fitted to E = −Σ J e·e over pairs of unit vectors, so a positive J favours parallel spins. There are 4 couplings, out to 8.0 Å, which take in those of longer bonds. Of the couplings, 1 is too small to tell from none, and taken as none. The fit misses the energies by 0.00 meV per spin, where those energies span 0.02 meV per spin. The spins are U 3.0 μB, by the orders' net moments. Spin–orbit coupling is left out, and the functional describes the f moments of U badly, so what follows may be far from the truth.", "No coupling reaches 0.01 meV, so its spins are as good as free, and there are no values.", "The remaining notes are on the crystal's structure and ground state.", "The magnetic order is undecided, since the lowest states are too close to rank with confidence. The spins lie 7.8 Å or more apart and hardly couple, so they would be paramagnetic at all but the lowest temperatures."]}, "run_times": {"this_property": ["r²SCAN+U single point, 10 runs (spin-polarised): from 25 s (20 atoms, 18 k-points) to 1.7 min (40 atoms, 12 k-points) on 16 vCPUs (Intel Xeon), summing to 8.7 min.", "r²SCAN+U single point, 4 runs (20 atoms, 15 k-points, spin-polarised): 53 to 90 s each on 4 vCPUs (Intel Xeon), summing to 4.8 min.", "Together these used 2.6 vCPU-hours."]}}